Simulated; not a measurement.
{"formula": "Bi2Sn2Te5", "space_group": "P-3m1", "property": "phonon spectrum", "method": {"name": "harmonic phonons by finite displacements in r²SCAN+rVV10", "program": "The DFT code for the forces and phonopy 4.13 for the interpolation, with our own scripts for the force constants and sums", "known_error": "In our tests of r²SCAN on insulators without moments, the highest optical frequency at Γ, without any longitudinal shift, was typically 1.3% from the measured one (91 crystals) and the entropy at 298 K 1.2% (62), with nine in ten within about 6 and 4%, but one soft polar mode was 30% too low."}, "notes": ["The force constants are from frozen waves at 4 distinct wavevectors, on a superlattice that is at least 8 Å across.", "The LO–TO splitting is from Born charges and ε∞ found by perturbation theory with r²SCAN.", "The sums over the modes are given whether or not the crystal survives to each temperature, and leave out anharmonicity and thermal expansion.", "An instability between the calculated wavevectors could be missed, as could a weak one to a uniform strain.", "The Debye temperature is that of a Debye spectrum with the same mean frequency, and can lie far from the usual one, which rests on the sound waves.", "The dispersion's lines are in the reciprocal axes of the conventional cell, and run from Γ up to the wave that doubles the primitive cell. A point with * is interpolated, which is least sure for the lowest branches, and can make a real mode imaginary. At ζ = 0 the longitudinal modes have their shift for that direction. On a superlattice under 10 Å across, a low mode with * can be off by half or more, as one was in our test of HfVGe.", "The vibrations are calculated without spin–orbit coupling, which can shift them with such heavy atoms.", "The remaining notes are on the crystal's structure and ground state.", "Without spin–orbit coupling, the gap in r²SCAN+rVV10 of a compound of Pb, Bi or Po can be far wider than the real one, as it is in PbTe and Bi₂Te₃.", "With spin–orbit coupling a gap in r²SCAN+rVV10 is usually too narrow, so it needn't be nearer the real one than the gap without."], "caution": "Some of these results are doubtful; see the notes after them.", "structure": {"cell": {"a": 4.43, "c": 17.761}, "sites": [["Bi", "2c", 0, 0, 0.323], ["Sn", "2d", "1/3", "2/3", 0.1048], ["Te", "1a", 0, 0, 0], ["Te", "2d", "1/3", "2/3", 0.4179], ["Te", "2d", "1/3", "2/3", 0.7923]], "relaxed_in": "r²SCAN+rVV10", "starting_structure": "a calculated one from the Open Quantum Materials Database"}, "values": {"has_imaginary_modes": false, "highest_frequency_cm-1": 142, "optical_frequencies_at_gamma_cm-1": [24, 24, 38, 41, 41, 45, 45, 61, 64, 64, 88, 88, 94, 98, 98, 101, 103, 103, 108, 108, 115, 136, 141, 142], "frequencies_at_zone_boundary_cm-1": {"A": [12, 12, 17, 21, 21, 30, 42, 42, 56, 56, 64, 64, 64, 82, 82, 93, 99, 99, 105, 105, 107, 107, 112, 134, 137, 141, 142], "L": [32, 35, 41, 41, 52, 53, 56, 59, 68, 69, 70, 70, 78, 83, 87, 88, 88, 92, 101, 101, 103, 105, 107, 110, 117, 126, 129], "M": [34, 36, 39, 39, 53, 54, 55, 59, 68, 69, 69, 73, 78, 78, 87, 88, 91, 96, 100, 101, 103, 103, 109, 110, 114, 127, 129]}, "dispersion_cm-1": {"(ζ, 0, 0)": {"ζ = 0": [0, 0, 0, 24, 24, 38, 41, 42, 45, 61, 64, 64, 88, 88, 94, 98, 98, 101, 102, 103, 108, 108, 115, 125, 136, 141, 142], "ζ = 1/4*": [34, 38, 38, 40, 52, 52, 54, 59, 61, 69, 72, 76, 86, 88, 90, 92, 95, 95, 97, 101, 102, 105, 114, 116, 123, 129, 132], "ζ = 1/2": [34, 36, 39, 39, 53, 54, 55, 59, 68, 69, 69, 73, 78, 78, 87, 88, 91, 96, 100, 101, 103, 103, 109, 110, 114, 127, 129]}, "(ζ, ζ, 0)": {"ζ = 0": [0, 0, 0, 24, 24, 38, 41, 42, 45, 61, 64, 64, 88, 88, 94, 98, 98, 101, 102, 103, 108, 108, 115, 125, 136, 141, 142], "ζ = 1/3*": [40, 43, 48, 48, 55, 55, 63, 63, 63, 81, 81, 86, 88, 90, 90, 90, 90, 91, 94, 96, 96, 102, 102, 103, 104, 114, 114], "ζ = 1/2": [34, 36, 39, 39, 53, 54, 55, 59, 68, 69, 69, 73, 78, 78, 87, 88, 91, 96, 100, 101, 103, 103, 109, 110, 114, 127, 129]}, "(0, 0, ζ)": {"ζ = 0": [0, 0, 0, 24, 24, 38, 41, 41, 45, 45, 62, 64, 64, 88, 88, 94, 98, 98, 103, 103, 108, 108, 112, 133, 136, 141, 142], "ζ = 1/4*": [8, 8, 11, 23, 23, 34, 42, 42, 50, 50, 63, 64, 64, 85, 85, 94, 99, 99, 104, 104, 107, 107, 112, 134, 137, 141, 142], "ζ = 1/2": [12, 12, 17, 21, 21, 30, 42, 42, 56, 56, 64, 64, 64, 82, 82, 93, 99, 99, 105, 105, 107, 107, 112, 134, 137, 141, 142]}}, "density_of_states": {"bin_width_cm-1": 10, "percent_of_modes": [0, 0, 1, 7, 9, 11, 9, 6, 13, 17, 12, 6, 6, 2, 0]}, "mean_frequency_cm-1": 81, "mean_frequency_by_element_cm-1": {"Bi": 66, "Sn": 76, "Te": 89}, "debye_temperature_of_the_mean_frequency_K": 155, "widest_gap_cm-1": 0, "zero_point_energy_meV_per_atom": 15.1, "vibrational_free_energy_meV_per_atom": {"50 K": 13, "100 K": 4, "200 K": -31, "298 K": -77, "600 K": -265, "1000 K": -573}, "vibrational_entropy_J_per_K_mol_atoms": {"50 K": 10.8, "100 K": 24.3, "200 K": 40.5, "298 K": 50.3, "600 K": 67.6, "1000 K": 80.3}, "isochoric_heat_capacity_J_per_K_mol_atoms": {"50 K": 16.1, "100 K": 22.1, "200 K": 24.2, "298 K": 24.6, "600 K": 24.9, "1000 K": 24.9}, "isochoric_specific_heat_at_298_K_J_per_g_K": 0.171, "mean_on_site_force_constant_N_per_m": {"Bi": 67, "Sn": 45, "Te": 63}, "rms_displacement_along_one_axis_at_298_K_Å": {"Bi": 0.121, "Sn": 0.122, "Te": 0.104}, "rms_displacement_along_one_axis_at_0_K_Å": {"Bi": 0.039, "Sn": 0.046, "Te": 0.041}, "rms_displacement_by_axis_at_298_K_Å": {"Bi": {"c": 0.132, "perpendicular to c": 0.115}, "Sn": {"c": 0.128, "perpendicular to c": 0.118}, "Te": {"c": 0.111, "perpendicular to c": 0.101}}}, "ground_state": {"method": "r²SCAN+rVV10", "program": "dft", "energy_above_hull_meV_per_atom": 3, "magnetic_order": "none"}, "notes_on_the_results": {"notes": ["The optical frequencies at Γ are without the shift of the longitudinal modes, which takes none above the highest.", "The zone's boundary is listed only where a wave doubles the cell. The softest mode there has 38% of its kinetic energy on Bi, 37% on Te and 26% on Sn, and moves the atoms mostly perpendicular to c.", "The spectrum has no gap wider than 6 cm⁻¹.", "The displacements are rough, since they rest on long waves that slide layers, chains or molecules past one another.", "The remaining notes are on the crystal's structure and ground state.", "Spin–orbit coupling takes the ground state's density of states at the Fermi level from 0.00 to 0.06 per eV per atom."]}, "run_times": {"this_property": ["r²SCAN+rVV10 single point (9 atoms, 288 k-points): 26 s on 4 vCPUs (AMD EPYC).", "r²SCAN+rVV10 single point, 36 runs: from 22 s (9 atoms, 288 k-points) to 84 s (18 atoms, 144 k-points) on 16 vCPUs, summing to 30 min.", "r²SCAN DFPT permittivity and Born charges with their ground state (9 atoms, 225 k-points, 1,152-point k-mesh for the density and further k-points of its own for the field's response): 2.5 min on 16 vCPUs (Intel Xeon).", "phonopy, phonon spectrum and thermal properties from given force constants (9 atoms): 2 s on 4 vCPUs (AMD EPYC).", "phonopy, phonon density of states from given force constants (9 atoms): 1 s on 4 vCPUs (AMD EPYC).", "phonopy, phonon dispersion from given force constants (9 atoms): 1 s on 4 vCPUs (AMD EPYC).", "Together these used 8.8 vCPU-hours."]}}